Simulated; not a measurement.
{"formula": "ScHf2Co", "space_group": "Cmcm", "property": "plasma frequency and Fermi velocity", "method": {"name": "r²SCAN", "program": "The DFT code and BoltzTraP2 26.3.1", "known_error": "In our tests on 28 metals, its plasma frequencies missed the measured ones by 13% in the median and were mostly too high, most of all in the magnets Fe and FeSn, at 1.7 and 2.6 times the measured."}, "notes": ["BoltzTraP2 interpolated the bands from 561 irreducible k-points. The sums over the Fermi surface are at 300 K, without spin–orbit coupling. The plasma frequency is Drude's, unscreened. All electrons are taken to have one mean free path λ, which isn't calculated. Correlations that make electrons heavier are left out.", "These are the figures of the magnetic order that is given, and can change much with that order.", "The remaining notes are on the crystal's structure and ground state.", "r²SCAN puts the magnetic metals Cr, Fe and Co too low in energy beside many of their compounds, so one that has been made can seem unstable, most of all where that element is among its competing phases."], "caution": "The crystal's structure or ground state is in some doubt; see the notes after the results.", "values": {"plasma_frequency_eV": 2.3, "rms_fermi_velocity_1e5_m_per_s": 2.0, "resistivity_times_mean_free_path_1e-16_ohm_m2": 20.6, "lowest_plasma_frequency_eV": 2.2, "highest_plasma_frequency_eV": 2.41, "resistivity_times_mean_free_path_along_best_axis_1e-16_ohm_m2": 18.7, "resistivity_times_mean_free_path_along_worst_axis_1e-16_ohm_m2": 24.0, "spin_polarisation_of_current_percent": 17}, "structure": {"cell": {"a": 4.321, "b": 10.669, "c": 6.797}, "sites": [["Sc", "4c", 0, 0.0485, 0.25], ["Hf", "8f", 0, 0.3512, 0.0363], ["Co", "4c", 0, 0.7992, 0.25]], "relaxed_in": "r²SCAN", "starting_structure": "a calculated one from the Alexandria database"}, "ground_state": {"method": "r²SCAN", "program": "dft", "energy_above_hull_meV_per_atom": 124, "magnetic_order": "ferromagnetic", "kind_of_order_is_decided_in_this_method": false}, "notes_on_the_results": {"notes": ["The plasma frequency is 2.41 eV along c, 2.29 along a and 2.20 along b, with a root mean square of 2.30.", "The resistivity times λ is 18.7 × 10⁻¹⁶ Ω m² along c, 19.8 along a and 24.0 along b, with a harmonic mean of 20.6.", "The mean plasma frequency is 1.76 eV for the majority spin and 1.48 eV for the minority spin, which add in squares. In these sums the two spins have 0.56 and 0.43 states per eV and atom, with root-mean-square velocities of 2.04 and 1.95 × 10⁵ m/s. With one relaxation time, the current's spin polarisation is 17%, in favour of the majority spin.", "The remaining notes are on the crystal's structure and ground state.", "The magnetic order is undecided, since the lowest states are too close to rank with confidence. DFT often gives a metal weak moments that the real one lacks, so this one's may not be real."]}, "run_times": {"this_property": ["r²SCAN single point with band energies, 5 runs (8 atoms, 576 k-points, spin-polarised): from 32 s (bands at 102 k-points) to 67 s (bands at 320 k-points) on 16 vCPUs (Intel Xeon), summing to 4.1 min.", "BoltzTraP2, band interpolation and Boltzmann transport, 3 runs (8 atoms, 14 bands): from 5 s (102 irreducible k-points) to 7 s (235 irreducible k-points) on 4 vCPUs, summing to 18 s.", "Together these used 67 vCPU-minutes."]}}